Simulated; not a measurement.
{"reaction": "In(NMe2)3 + H2O → In(NMe2)2(OH) + HNMe2", "what": "Exchange of NMe2 in tris(dimethylamido)indium with H2O, in the gas", "ligands": {"NMe2": "dimethylamido", "OH": "hydroxo"}, "about": "Each species is calculated as one uncharged molecule in vacuum, in its lowest form found, whatever its form in a real solid, liquid or vapour. Molecules are chosen to fill series, and some have never been made.", "series": ["Exchange of NMe2 in M(NMe2)3 with H2O, in the gas", "Exchange of X in InX3 with H2O, in the gas", "Exchange of NMe2 in In(NMe2)3 with a co-reactant, in the gas"], "method": {"program": "The DFT code, in Gaussian basis sets, with all electrons and scalar relativity (X2C).", "structures": "Shapes, conformers and spins were searched with the learned potential OrbMol-v2. The lowest few of each spin were then relaxed in PBE0-D3(BJ), which also gave the harmonic vibrations. That used x2c-TZVPPall on C and H, and the energies' basis on other atoms.", "energies": "Single points on those structures, each with a search for lower electronic states, in x2c-TZVPPall (quadruple zeta from K on) with added diffuse functions, and with no counterpoise correction. Open shells are unrestricted, and so is a singlet where that lowers it. Each species has the spin that is lowest in ωB97M-V, which is the main method. ωB97M(2) is a double hybrid.", "CCSD(T)": "On restricted Hartree–Fock orbitals, in x2c-TZVPPall, plus MP2's change on going to x2c-QZVPPall with added diffuse functions. Hf to Hg instead have cc-pwCVTZ-PP and cc-pwCVQZ-PP, with core potentials. The valence is correlated, with any shells just under it, and the rest is frozen. It isn't extrapolated to a complete basis.", "thermal_terms": "An ideal gas at 1 bar, of rigid rotors with PBE0-D3(BJ)'s unscaled harmonic vibrations. The entropy of modes under about 100 cm⁻¹ is damped by Grimme's formula. Only one conformer counts, so entropies and free energies of floppy molecules are rough. All the methods share these terms, and the spin–orbit shift.", "charges_and_bond_orders": "Intrinsic charges and spin populations come from the DFT code's own form of intrinsic atomic orbitals, and bond orders are Wiberg–Mayer indices in similar orbitals.", "spin_orbit_coupling": "Its shift is that of self-consistent two-component PBE0, in a triple-zeta basis with spin–orbit core potentials on heavy atoms. A light degenerate radical has its first-order lowering instead, and a free F, Cl or Br atom has its hydride's shift plus that lowering (an atom's from the DFT code's built-in PBE atom)."}, "check_against_measurements": "This reaction counts as unchecked, as the check had too few cases like it. On 30 measured exchange enthalpies (nearly all the mean, per ligand, of replacing all of a centre's halides, methyls or hydrides with HF or water), ωB97M-V is off by a mean of 5 kJ/mol (11%), and passes the marks that were set beforehand.", "check_of_the_search": "Of 139 random reactions that were searched again, with 2.5 times the effort and other random starts, 0 of 263 species and 2 of 32 saddles came out over 4 kJ/mol lower. The largest fall in a barrier was 41 kJ/mol (13%). The reaction enthalpies moved by a mean of 0.1 kJ/mol (0.04%). That leaves out 1 whose repeat hadn't ended.", "products_less_reactants": {"enthalpy_at_298_K_kJ_per_mol": {"ωB97M-V": -27.4, "PBE0-D3(BJ)": -25.6, "r²SCAN-D4": -30.3, "ωB97M(2)": -27.9, "CCSD(T)": -23.6}, "agreement": "The 5 values agree on its sign. They span 7 kJ/mol, or 24% of ωB97M-V's.", "its_parts_kJ_per_mol": {"ωB97M-V electronic energy": -30.8, "spin–orbit shift": 0.1, "PBE0-D3(BJ) zero-point energy": 7.0, "heating to 298 K": -3.7}, "PBE0-D3(BJ)_entropy_at_298_K_J_per_mol_K": 39, "ωB97M-V_Gibbs_energy_at_1_bar_kJ_per_mol": {"298 K": -39, "500 K": -48, "700 K": -57}, "D3(BJ)_dispersion's_part_of_PBE0's_value_kJ_per_mol": 9.6}, "barrier": {"path": "One step, in the reactant's spin, in which one molecule of the co-reactant binds to the centre, and passes a hydrogen to the leaving ligand's donor atom. No other mechanism was searched, and one may be faster. Any complex of the two reactants isn't calculated here. Where a Lewis acid meets a base such as NH3 or H2O, the barrier from their complex can be higher by 100 kJ/mol or more.", "search": "It's the lowest found in 32 tries with the learned potential OrbMol-v2, refined in PBE0-D3(BJ). Only the potential's own saddle, which lies close by, was followed downhill to both sides.", "check_against_measurements": "This kind of step is unchecked, as the check had no such case. A check on 9 measured activation energies (of β-hydride elimination from alkyls of B, Al and Ga, and of the decay of SiH4, Si2H6 and GeH4) missed its marks, as only 5 gave a saddle in PBE0. With ωB97M-V added for such saddles, 9 of the same cases give one, and ωB97M-V is off by a mean of 10 kJ/mol (6.3%), and most on Si2H6, whose saddle lies under its products. Its changes between like molecules are 83% off, and too few are clear for a verdict.", "notes": ["The saddle lies below the separate reactants, which first bind to each other.", "In enthalpy the saddle lies below the separate products, so parting those takes more than this barrier."], "from_the_separate_reactants_to_the_saddle_without_tunnelling": {"enthalpy_at_298_K_kJ_per_mol": {"ωB97M-V": -45.4, "PBE0-D3(BJ)": -49.7, "r²SCAN-D4": -57.3, "ωB97M(2)": -44.1, "CCSD(T)": -43.2}, "agreement": "The 5 values agree on its sign. They span 14 kJ/mol, or 31% of ωB97M-V's.", "its_parts_kJ_per_mol": {"ωB97M-V electronic energy": -40.3, "spin–orbit shift": 0.1, "PBE0-D3(BJ) zero-point energy": 1.0, "heating to 298 K": -6.2}, "PBE0-D3(BJ)_entropy_at_298_K_J_per_mol_K": -151, "ωB97M-V_Gibbs_energy_at_1_bar_kJ_per_mol": {"298 K": 0, "500 K": 30, "700 K": 59}, "D3(BJ)_dispersion's_part_of_PBE0's_value_kJ_per_mol": -10.0}, "saddle_in_PBE0-D3(BJ)": {"imaginary_wavenumber_cm⁻¹": 658, "breaking": [{"bond": "O–H", "length_Å": 1.134, "order": 0.49}, {"bond": "In–N", "length_Å": 2.164, "order": 0.58}], "forming": [{"bond": "N–H", "length_Å": 1.406, "order": 0.34}, {"bond": "In–O", "length_Å": 2.287, "order": 0.31}], "moving_hydrogen's_intrinsic_charge_e": 0.34, "centre's_intrinsic_charge_e": 1.11, "atoms_Å": "In 0.000 0.000 0.000; C -2.925 -0.750 -0.699; N -1.921 -0.940 0.329; C -1.994 -2.272 0.896; H -2.807 -1.455 -1.532; H -3.933 -0.894 -0.290; H -2.866 0.258 -1.115; H -1.296 -2.370 1.729; H -1.764 -3.057 0.164; H -3.002 -2.472 1.281; C 1.762 -2.311 0.929; N 1.727 -1.036 0.261; C 2.955 -0.303 0.440; H 2.609 -2.909 0.564; H 1.876 -2.232 2.023; H 0.855 -2.885 0.730; H 3.806 -0.874 0.039; H 3.185 -0.087 1.496; H 2.926 0.651 -0.092; C -0.966 2.621 -1.233; N -0.082 1.499 -1.374; C 1.057 1.802 -2.199; H -0.489 3.496 -0.759; H -1.338 2.957 -2.213; H -1.843 2.365 -0.631; H 0.740 2.106 -3.209; H 1.676 2.624 -1.802; H 1.702 0.928 -2.314; O -1.098 0.771 1.852; H -1.793 0.053 1.316; H -1.442 1.664 1.881"}}, "rates": {"method": "Transition-state theory for this one path, with no tunnelling or recrossing, for a free precursor molecule in 100 Pa of the co-reactant. It's capped where the step or its reverse would outrun the collisions of hard spheres 5 Å across. Where the two bind by over about 90 kJ/mol, most of the precursor can be held as their complex, and reacts more slowly than this. It's the forward rate alone, in the high-pressure limit, so a small molecule at a reactor's pressure can be far slower, and a surface far faster. The rates aren't checked against measurements, and an error of 10 kJ/mol changes one 8-fold at 300 °C. The methods share their entropies, whose error can be tenfold too, and isn't in the spread.", "200 °C": {"log10_of_the_rate_per_s": {"ωB97M-V": 7.0, "PBE0-D3(BJ)": 7.0, "r²SCAN-D4": 7.0, "ωB97M(2)": 7.0, "CCSD(T)": 6.9}, "spread_across_methods_in_powers_of_ten": 0.1, "at the cap that the reactants' meeting sets": ["ωB97M-V", "PBE0-D3(BJ)", "r²SCAN-D4", "ωB97M(2)"]}, "300 °C": {"log10_of_the_rate_per_s": {"ωB97M-V": 6.4, "PBE0-D3(BJ)": 6.8, "r²SCAN-D4": 6.9, "ωB97M(2)": 6.2, "CCSD(T)": 6.2}, "spread_across_methods_in_powers_of_ten": 0.8, "at the cap that the reactants' meeting sets": ["r²SCAN-D4"], "in_ωB97M-V": {"set_by": "the saddle", "ΔH_kJ_per_mol": -45, "log10_of_the_prefactor_of_exp(−ΔH/RT)_per_s": 2.3}}, "400 °C": {"log10_of_the_rate_per_s": {"ωB97M-V": 5.8, "PBE0-D3(BJ)": 6.2, "r²SCAN-D4": 6.8, "ωB97M(2)": 5.7, "CCSD(T)": 5.7}, "spread_across_methods_in_powers_of_ten": 1.1, "in_ωB97M-V": {"set_by": "the saddle", "ΔH_kJ_per_mol": -44, "log10_of_the_prefactor_of_exp(−ΔH/RT)_per_s": 2.4}}}, "species": [{"species": "In(NMe2)3", "name": "tris(dimethylamido)indium", "formula": "C6H18InN3", "spin": "singlet", "starts_relaxed": {"by the learned potential": 32, "by DFT, until clearly higher": 1}, "in_PBE0-D3(BJ)": {"bonds_to_the_centre": [{"ligand": "NMe2", "count": 3, "distances_Å": {"In–N": 2.021}, "bond_order": 0.87, "relaxed_force_constant_N_per_m": 252, "ligand's_intrinsic_charge_e": -0.35}], "angles_degrees": {"N–In–N": [120]}, "centre's_charge_e": {"intrinsic": 1.05, "Bader": 1.61}, "dipole_moment_D": 0.61, "highest_filled_level_eV": -5.65, "orbital_gap_eV": 4.82, "zero_point_energy_kJ_per_mol": 639.2, "entropy_at_298_K_J_per_mol_K": 523, "strongest_harmonic_infrared_bands_[cm⁻¹,km/mol]": [[1002, 359], [1242, 209], [2948, 750], [2982, 362], [3100, 131]], "atoms_Å": "In 0.000 0.000 0.000; C -2.950 -0.633 -0.400; N -1.736 -0.996 0.280; C -1.970 -1.857 1.408; H -3.485 -1.529 -0.749; H -3.651 -0.075 0.242; H -2.742 -0.019 -1.278; H -1.037 -2.119 1.909; H -2.451 -2.797 1.095; H -2.631 -1.398 2.161; C 1.824 -2.229 0.982; N 1.746 -0.865 0.533; C 2.930 -0.112 0.848; H 2.691 -2.739 0.536; H 1.933 -2.315 2.076; H 0.935 -2.792 0.691; H 3.818 -0.553 0.369; H 3.135 -0.078 1.930; H 2.849 0.919 0.499; C -1.065 2.628 -1.130; N 0.019 1.682 -1.119; C 1.229 2.224 -1.675; H -0.836 3.541 -0.557; H -1.301 2.947 -2.156; H -1.973 2.196 -0.705; H 1.068 2.561 -2.710; H 1.608 3.093 -1.113; H 2.022 1.474 -1.701"}}, {"species": "H2O", "name": "water", "formula": "H2O", "smiles": "O", "spin": "singlet"}, {"species": "In(NMe2)2(OH)", "name": "bis(dimethylamido)(hydroxo)indium", "formula": "C4H13InN2O", "spin": "singlet", "starts_relaxed": {"by the learned potential": 32, "by DFT, until clearly higher": 1}, "in_PBE0-D3(BJ)": {"bonds_to_the_centre": [{"ligand": "NMe2", "count": 1, "distances_Å": {"In–N": 2.002}, "bond_order": 0.9, "relaxed_force_constant_N_per_m": 266, "ligand's_intrinsic_charge_e": -0.33}, {"ligand": "NMe2", "count": 1, "distances_Å": {"In–N": 2.013}, "bond_order": 0.87, "relaxed_force_constant_N_per_m": 250, "ligand's_intrinsic_charge_e": -0.34}, {"ligand": "OH", "count": 1, "distances_Å": {"In–O": 1.994}, "bond_order": 0.78, "relaxed_force_constant_N_per_m": 284, "ligand's_intrinsic_charge_e": -0.5}], "angles_degrees": {"N–In–N": [130], "N–In–O": [111, 119]}, "centre's_charge_e": {"intrinsic": 1.17, "Bader": 1.68}, "dipole_moment_D": 2.03, "highest_filled_level_eV": -5.82, "orbital_gap_eV": 4.7, "zero_point_energy_kJ_per_mol": 459.9, "entropy_at_298_K_J_per_mol_K": 479, "strongest_harmonic_infrared_bands_[cm⁻¹,km/mol]": [[586, 94], [1003, 186], [1242, 138], [2959, 531], [2993, 219]], "atoms_Å": "In 0.000 0.000 0.000; C -1.995 0.212 2.230; N -1.821 0.237 0.799; C -3.062 0.140 0.081; H -2.619 1.053 2.563; H -1.034 0.287 2.742; H -2.487 -0.711 2.573; H -3.600 -0.797 0.293; H -2.905 0.191 -0.998; H -3.737 0.965 0.350; C -0.354 -0.185 -3.030; N 0.561 -0.009 -1.933; C 1.929 -0.238 -2.315; H -0.110 0.500 -3.855; H -0.334 -1.205 -3.444; H -1.382 0.027 -2.729; H 2.232 0.452 -3.116; H 2.608 -0.075 -1.475; H 2.103 -1.260 -2.688; O 1.411 0.014 1.409; H 2.303 -0.067 1.072"}}, {"species": "HNMe2", "name": "dimethylamine", "formula": "C2H7N", "smiles": "CNC", "spin": "singlet"}], "run_times": ["search over shapes, conformers and spins, with the learned potential OrbMol-v2, 4 runs (3 to 28 atoms): 13 to 223 s each on 4 vCPUs (AMD EPYC).", "PBE0-D3(BJ) relaxations and vibrations, in the DFT code (28 atoms): 216 s on 16 vCPUs (AMD EPYC).", "single points in four functionals, with PBE0's charges and bond orders, in the DFT code, 2 runs (28 to 31 atoms): 156 to 214 s each on 16 vCPUs (AMD EPYC).", "PBE0-D3(BJ) relaxations and vibrations, in the DFT code, 2 runs (3 to 10 atoms): 7 to 17 s each on 4 vCPUs (AMD EPYC).", "single points in four functionals, with PBE0's charges and bond orders, in the DFT code, 2 runs (3 to 10 atoms): 13 to 28 s each on 4 vCPUs (AMD EPYC).", "PBE0-D3(BJ) relaxations and vibrations, in the DFT code (21 atoms): 326 s on 8 vCPUs (AMD EPYC).", "single points in four functionals, with PBE0's charges and bond orders, in the DFT code (21 atoms): 161 s on 8 vCPUs (AMD EPYC).", "PBE0 single points without and with spin–orbit coupling, in the DFT code, 3 runs (21 to 31 atoms): 18 to 43 s each on 8 vCPUs (AMD EPYC).", "CCSD(T) in a triple-zeta basis, and MP2 in a quadruple-zeta one, in the DFT code (28 atoms): 35 s on one H200.", "PBE0 single points without and with spin–orbit coupling, in the DFT code, 2 runs (3 to 10 atoms): 3 to 4 s each on 4 vCPUs (AMD EPYC).", "CCSD(T) in a triple-zeta basis, and MP2 in a quadruple-zeta one, in the DFT code (3 atoms): 3 s on 4 vCPUs (AMD EPYC).", "CCSD(T) in a triple-zeta basis, and MP2 in a quadruple-zeta one, in the DFT code (21 atoms): 225 s on 32 vCPUs (AMD EPYC).", "CCSD(T) in a triple-zeta basis, and MP2 in a quadruple-zeta one, in the DFT code (10 atoms): 11 s on 8 vCPUs (AMD EPYC).", "search for the saddle point, with the learned potential OrbMol-v2 (31 atoms): 921 s on 4 vCPUs (AMD EPYC).", "PBE0-D3(BJ) saddle search and vibrations, in the DFT code (31 atoms): 199 s on 16 vCPUs (AMD EPYC).", "CCSD(T) in a triple-zeta basis, and MP2 in a quadruple-zeta one, in the DFT code (31 atoms): 63 s on one H100."]}